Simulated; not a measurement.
{"formula": "Hf3Co", "space_group": "Imm2", "property": "orbital make-up of the electronic states", "method": {"name": "r²SCAN, with Löwdin's projections of the states", "program": "our DFT code", "known_error": "In our tests on 61 crystals, our DFT code and VASP agreed within 0.05 eV on a centre and 1 point on a share nine times in ten, but another choice of orbitals often changes a share by 10 to 60% of itself, and typically moves a centre by 0.1 eV, or by 0.3 for an early metal's d and 0.7 for a metal's p."}, "notes": ["Our DFT code projects the states on free atoms' orbitals, made orthogonal by Löwdin's method, and our own script averages over energy, so counts and shares are approximate.", "A shell's centre is the mean energy of the middle 80% of its filled states, over all its element's atoms, and its marks are the means around their 10% and 90% points. Its count includes its share of the bonds, so a formally empty shell has one too.", "Energies are from the Fermi level, and states are counted down to −12 eV, or −17 for Hf 5d. A shell may have gaps between its marks, so its centre is a mean and needn't be a level. Weight in a distant band can pull a mark far out, and the centre too.", "Densities of states are of both spins, and are converged to about 5%, except beside narrow peaks and in dips. Those at the Fermi level are averaged over about 0.1 eV, so beside a steep edge they take in its tail.", "The rest of the states lies in shells that aren't named, such as most elements' outer s, or in no orbital, as between the atoms. Most metals' empty p shells aren't projected on, so their neighbours' counts and shares take in part of that weight.", "These states are calculated without spin–orbit coupling, which would split Hf 5d.", "The remaining notes are on the crystal's structure and ground state.", "r²SCAN puts the magnetic metals Cr, Fe and Co too low in energy beside many of their compounds, so one that has been made can seem unstable, most of all where that element is among its competing phases.", "r²SCAN can give a metal moments that are too large, or that the real one lacks, and can choose the wrong order."], "caution": "The crystal's structure or ground state is in some doubt; see the notes after the results.", "values": {"filled_shells": {"Hf 5d": {"electrons_per_atom": 3.1, "centre_eV": -1.75, "lower_mark_eV": -3.6, "upper_mark_eV": -0.3}, "Co 3d": {"electrons_per_atom": 7.8, "centre_eV": -2.09, "lower_mark_eV": -3.2, "upper_mark_eV": -1.0}}, "states_at_the_fermi_level_per_eV_per_atom": 0.8, "mean_states_per_eV_per_atom_in_ranges_from_the_fermi_level": {"−1.5 to 0 eV": 1.1, "−0.3 to 0 eV": 0.94, "0 to 0.3 eV": 0.64, "0 to 1.5 eV": 0.79}, "shares_at_the_fermi_level_percent": {"Hf 5d": 73, "Co 3d": 13, "the rest": 14}, "states_at_the_fermi_level_per_eV_per_atom_of_its_element": {"Hf 5d": 0.78, "Co 3d": 0.41}}, "structure": {"cell": {"a": 3.13, "b": 9.54, "c": 5.159}, "sites": [["Hf", "2a", 0, 0, 0], ["Hf", "4d", 0, 0.2023, 0.4573], ["Co", "2b", 0, 0.5, 0.1148]], "relaxed_in": "r²SCAN", "starting_structure": "a calculated one from the Alexandria database"}, "ground_state": {"method": "r²SCAN", "program": "our DFT code", "energy_above_hull_meV_per_atom": 116, "magnetic_order": "ferromagnetic"}, "notes_on_the_results": {"notes": ["Within 1.5 eV of the Fermi level the density of states, per eV and atom and averaged over about 0.1 eV, is highest (1.62) at the lower end of that range. Within 1.5 eV of the Fermi level it is lowest (0.60) at +0.20 eV.", "The remaining notes are on the crystal's structure and ground state.", "Another structure of this formula, one built by analogy in space group Cmcm, lies 66 meV per atom below the crystal."]}, "run_times": {"this_property": ["Our DFT code, r²SCAN single point with density of states (4 atoms, 12×12×12 k-mesh, 22×22×22 k-mesh for the density of states, spin-polarised): 4.8 min on 16 vCPUs (Intel Xeon)."]}}